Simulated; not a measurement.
{"material": "amorphous As₂₂In₁₈Se₆₀", "nominal_atomic_percent": {"As": 22.0, "In": 18.0, "Se": 60.0}, "how_its_cells_were_made": "A learned potential (a NEP) cooled 6 melts of about 100 atoms (starting temperature 1200 K) at 0.7 to 2.1 K/ps, under 0.3 GPa, and another, PET-MAD, annealed them. VASP, in r²SCAN+rVV10 without spin, then relaxed each glass's atoms and volume at 0 K. The melts were cooled under a load, which was chosen to bring six trial glasses near their measured densities. So fast a quench leaves more disorder than a real glass has, and the composition may really crystallise or unmix.", "cell": "Number 2 of 5. One cell's values scatter about the glass's.", "atoms_in_the_cell": {"As": 22, "In": 18, "Se": 60}, "structure": {"method": "A learned potential's quench, last relaxed in r²SCAN+rVV10 by our DFT code.", "cubic_cell_side_angstrom": 14.079, "positions_angstrom": {"As": [[8.85, 12.56, 11.77], [0.93, 13.48, 9.55], [8.67, 2.0, 3.47], [9.41, 14.08, 0.44], [13.44, 8.3, 7.23], [11.01, 9.17, 5.03], [1.51, 1.22, 12.72], [13.33, 8.42, 2.14], [1.5, 4.68, 10.07], [7.88, 1.67, 11.35], [10.31, 2.62, 5.32], [6.75, 2.87, 6.1], [1.5, 12.19, 4.45], [4.62, 11.71, 8.46], [12.24, 11.78, 11.22], [1.22, 4.32, 3.17], [4.51, 2.24, 9.32], [4.71, 5.21, 3.49], [7.2, 0.23, 4.45], [12.28, 5.87, 10.08], [7.49, 8.45, 11.52], [11.06, 2.81, 12.86]], "In": [[8.07, 10.2, 0.43], [0.11, 1.73, 6.34], [1.52, 11.48, 1.01], [14.02, 8.78, 12.69], [9.9, 12.19, 3.46], [6.3, 8.17, 4.27], [4.88, 5.74, 11.33], [7.91, 10.75, 6.31], [12.02, 5.78, 0.1], [6.21, 6.72, 0.5], [9.01, 5.38, 7.33], [6.16, 8.19, 8.31], [12.67, 11.95, 6.8], [4.18, 3.41, 0.39], [3.42, 11.64, 12.36], [12.71, 5.08, 5.52], [4.77, 11.49, 2.9], [2.83, 1.11, 2.86]], "Se": [[10.08, 5.08, 4.93], [8.99, 9.68, 3.79], [5.21, 2.01, 2.32], [3.29, 10.01, 9.46], [4.32, 13.08, 10.39], [0.23, 7.11, 5.4], [11.16, 7.45, 1.95], [6.87, 11.46, 12.56], [9.95, 3.96, 0.44], [10.06, 10.83, 10.62], [8.88, 13.18, 5.82], [13.15, 3.77, 12.74], [3.6, 8.18, 7.99], [8.07, 13.86, 9.9], [3.92, 12.74, 0.69], [12.25, 10.96, 4.02], [6.41, 5.01, 6.99], [0.38, 6.87, 0.62], [6.74, 3.11, 9.78], [5.99, 9.32, 1.78], [10.49, 0.67, 2.58], [1.55, 2.93, 1.22], [2.46, 9.44, 13.38], [3.76, 5.97, 1.36], [5.0, 1.54, 7.04], [13.1, 10.33, 0.59], [6.85, 10.7, 8.89], [0.64, 10.28, 6.94], [12.52, 13.26, 9.25], [3.84, 1.65, 12.45], [1.01, 12.89, 12.63], [1.8, 0.04, 7.43], [2.1, 2.81, 4.9], [11.7, 7.32, 11.96], [6.31, 4.45, 13.12], [5.22, 8.26, 12.31], [10.23, 11.79, 0.67], [7.04, 5.84, 2.98], [7.94, 7.92, 6.44], [3.64, 13.33, 4.62], [13.01, 3.63, 7.64], [3.99, 7.09, 4.77], [3.73, 4.63, 8.96], [0.62, 13.54, 2.6], [7.21, 6.47, 10.06], [13.62, 10.06, 10.42], [12.99, 3.84, 3.23], [7.29, 12.9, 2.54], [12.33, 0.13, 5.59], [8.61, 7.72, 13.59], [0.68, 1.62, 10.47], [9.93, 2.91, 10.74], [2.28, 10.2, 3.27], [0.37, 6.98, 9.39], [5.49, 10.49, 5.34], [10.56, 10.3, 7.18], [8.92, 2.47, 7.31], [11.48, 0.52, 13.27], [10.7, 6.93, 8.59], [2.28, 5.57, 12.1]]}}, "density": {"method": "The volume that VASP's r²SCAN+rVV10 gave after the learned potential's quench.", "known_error": "It was about 4% under the measured density in 32 chalcogenide glasses and films.", "g_per_cm3": 5.03}, "thermal_conductivity": {"method": "Calculated by the harmonic theory of Allen and Feldman, in r²SCAN+rVV10 without spin, by our plane-wave PAW DFT code. That relaxed the cell's atoms again at its volume, to 0.003 eV/Å, and found its force constants by perturbation theory, at 300 eV and Γ. They were interpolated to 4×4×4 wavevectors, with the long-ranged forces of the Born charges. A mode's diffusivity sums its couplings to the others by the heat flux, and we gave that sum's delta function a Gaussian's standard deviation of 0.4 meV, which is four spacings of the lower half of the modes. The modes have Bose–Einstein statistics, and the structure is frozen at every temperature. Anharmonicity, the long free paths of sound waves, any electrons' heat and a film's interfaces are left out.", "known_error": "It usually reads low, and it failed its check on changes. For about 35 chalcogenide glasses and films at room temperature, it gave a median of about 0.75 of the measured value, and 0.6 to 1.15 for eight in ten. Most bulk selenides read about 0.7, as did Ge₂Sb₂Te₅, the best-measured film, while one laboratory's films and two Te-rich glasses mostly read high. It followed the changes among bulk Ge–Ga–Se glasses, but among like tellurides it did worse than assuming none. Other temperatures are unchecked, and many such glasses soften or crystallise below 600 K.", "at_300_k_w_per_m_k": 0.184, "along_x_y_and_z_at_300_k_w_per_m_k": [0.162, 0.209, 0.181], "by_temperature_w_per_m_k": {"100 K": 0.163, "150 K": 0.175, "200 K": 0.18, "250 K": 0.182, "300 K": 0.184, "400 K": 0.185, "500 K": 0.186, "600 K": 0.186}}, "dielectric_response": {"method": "Perturbation theory in r²SCAN+rVV10 by our DFT code, on one shifted k-point, with the ions' part from the harmonic modes at Γ. One soft mode can dominate that part in a cell.", "known_error": "These weren't checked against measurements, and defect levels in a quenched cell's gap can inflate them. In 99 chalcogenide cells the electronic constant was a median 6% above that of a method in VASP, and the static one 9%. In this cell, the program warned that the k-points may be too few for this response.", "electronic_dielectric_constant": 8.91, "static_dielectric_constant": 15.9, "mean_born_charges_e": {"As": 1.93, "In": 3.24, "Se": -1.68}}, "notes_on_the_results": {"remarks": ["1 of the 6 melts showed Bragg peaks at first, and ended amorphous only when cooled again, faster.", "One melt gave no relaxation. The relaxation stalled."]}, "run_times": ["r²SCAN+rVV10 relaxation, perturbation theory with a field and Allen–Feldman sums in our DFT code (100 atoms): 997 s on 16 vCPUs (AMD EPYC)."]}